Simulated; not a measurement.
{"material": "amorphous SiO₂/largely crystalline HfO₂ with an oxide layer of 75% Ti and 25% Pr", "family": "dipole layers between amorphous silica and largely crystalline hafnia", "design": {"dopant": "Ti", "codopant": "Pr", "share": 25}, "added_cations_1e14_per_cm2": {"Pr": 1.81, "Ti": 5.44}, "method": "Learned potentials made this structure. NEP89 quenched the two films, and PET-MAD relaxed them, and then, with every mass set to 25 u, melted the middle of the stack at 5000 K, held it at 3200 K for 4.5 ps, cooled it to 1400 K in 9 ps and then to 100 K, and relaxed it. r²SCAN in our DFT code at 500 eV (PAW, Γ point, dipole correction) then relaxed it for up to 12 steps, towards 0.12 eV/Å. Atoms tagged 0 stayed where the potentials put them, and those tagged 2 moved as one body. The undoped stacks' and crystalline oxides' values were calculated beforehand in our DFT code, with the same PAW files. A threshold shift is the vacuum step of a blank, which is the same stack with a layer of HfO₂, less this stack's. The learned potential is poor for open 4f shells, so it melted La in place of Pr, and only the DFT relaxation tells the two apart. There Pr is trivalent, with its 4f electrons held in the core, so their levels are left out of the gap.", "check_against_measurements": "This method missed its check: for six elements, differences between mean shifts were 0.32 V off, where 0.25 was allowed and predicting no change gives 0.44. That supports a large change's direction, and not its size. The other quantities are unchecked. No measured shift was compared for Pr. Measured with Ti alone, in other stacks: about +0.25 V for 1 nm of its oxide (Maeng et al., Applied Physics Letters 96, 082905, 2010).", "limits": "There is no silicon channel, gate metal or fixed charge, and the layer was put at the interface by hand. The potentials have no explicit long-range electrostatics. PET-MAD's energies favour large dipoles more than r²SCAN's do, so it probably exaggerates differences between layers. The slab's free faces can set its gap. The melt's height is fixed by an assumed volume for each oxide, which the added thickness mostly repeats.", "note": "This is one small glass. Its step scatters from glass to glass by 0.6 to 1.2 V, depending on the layer, so only the mean of many is a prediction. A state's shares are as our DFT code divides it among the atoms, and another division would give other shares.", "caution": "Some of these results are doubtful; see the notes after them.", "zero_of_the_shifts": "The blank only adds HfO₂ to HfO₂, which should shift nothing, yet its vacuum step lies 0.26 ± 0.05 V from that of the stack with no layer, for an unknown cause. So the zero of these shifts is unsure by about that much, and those from the blank were mostly more negative than the measured ones. This layer's mean shift is negative from the blank and positive from the stack with no layer, so the calculation doesn't show which way it moves a threshold.", "threshold_shift_of_all_cells_V": {"mean": -0.144, "standard_error": 0.068, "cells": 127, "mean_from_the_stack_with_no_layer": 0.122}, "r2SCAN": {"vacuum_step_hafnia_less_silica_eV": -0.823, "slab_gap_eV": 3.013, "highest_filled_state_shares": {"O": 0.95, "Si": 0.0, "Hf": 0.04, "Ti": 0.0, "Pr": 0.0}, "lowest_empty_state_shares": {"O": 0.19, "Si": 0.0, "Hf": 0.02, "Ti": 0.79, "Pr": 0.0}, "threshold_shift_V": -1.176, "largest_force_left_eV_per_angstrom": 0.372, "dopants": {"Pr": {"effective_coordination_number": 5.49, "oxygen_bond_angstrom": 2.387, "share_of_its_oxygens_on_Si": 0.55, "share_of_its_oxygens_on_Hf": 0.36}, "Ti": {"effective_coordination_number": 4.43, "oxygen_bond_angstrom": 1.893, "share_of_its_oxygens_on_Si": 0.12, "share_of_its_oxygens_on_Hf": 0.79}}, "Si_O_Si_bridges": 45, "oxygens_on_one_Si": 6, "O_O_bonds": 0}, "HSE06_on_that_structure": {"vacuum_step_hafnia_less_silica_eV": -0.887, "slab_gap_eV": 4.246}, "structure_from_the_learned_potentials": {"cell_angstrom": [10.5, 10.5, 29.0], "elements": "O O O O Si O O Si O O O Si O O Si O O Si O O O O O O O O O O Si O Si O Si O O Si O Si O O O O Si O Si O O Si O O Si Si Si O O Si O O O O O Si Si O Si Si O Si Si Si O O O O O O O O O O O Hf Hf O Hf Hf O O O O O O O O O O O O O Hf O Hf O Hf O O O Hf O O O O Hf O O O O O Hf O Hf O Hf Hf Hf Hf Hf Hf Hf Hf O O O Hf Hf O O Hf O O O Hf O Hf O O O O O O Ti O Pr O O Ti O Ti O O Pr O Ti O O Ti Ti", "tags": "10111101010011110011001101001001100010001001010101010111000000010100100111211111222121211122212122222212121112221111221211211111212212222222111211111111111111111111111", "positions_angstrom": [[1.294, 1.913, 9.872], [8.316, 8.392, 5.406], [4.8, 3.709, 11.653], [9.907, 7.833, 11.774], [1.675, 2.652, 11.264], [8.522, 3.863, 12.612], [6.318, 6.711, 5.227], [4.494, 2.104, 11.579], [1.421, 1.264, 5.481], [3.996, 6.033, 12.166], [6.534, 1.057, 5.906], [5.37, 5.598, 5.919], [3.972, 9.586, 10.158], [4.26, 5.197, 9.623], [9.247, 0.064, 13.573], [0.228, 2.698, 12.001], [9.181, 1.003, 5.547], [1.27, 0.757, 8.778], [5.761, 1.42, 12.35], [7.868, 10.295, 12.73], [0.269, 9.429, 5.682], [5.67, 9.144, 5.714], [1.092, 8.057, 13.83], [3.06, 7.446, 9.044], [2.613, 5.385, 7.522], [7.416, 6.938, 11.687], [7.86, 4.992, 8.083], [8.038, 2.604, 7.264], [3.722, 4.87, 11.119], [3.978, 0.631, 5.682], [2.709, 4.539, 6.138], [9.23, 6.266, 9.879], [2.596, 8.746, 9.952], [3.137, 3.019, 6.435], [5.168, 0.045, 7.979], [8.206, 8.943, 8.306], [1.423, 9.738, 9.371], [0.126, 0.5, 6.065], [1.202, 4.577, 5.546], [2.591, 0.856, 7.851], [2.248, 4.17, 11.042], [9.595, 8.329, 7.727], [6.825, 8.054, 5.988], [8.429, 2.9, 16.164], [2.78, 1.459, 6.35], [4.548, 1.65, 10.018], [8.992, 4.563, 5.744], [8.665, 7.442, 10.83], [10.44, 6.802, 5.753], [6.442, 10.455, 10.353], [10.389, 5.257, 6.226], [0.636, 8.629, 12.426], [3.793, 6.082, 8.363], [9.21, 9.709, 14.988], [9.386, 3.714, 9.965], [7.085, 0.704, 11.642], [3.939, 5.173, 5.25], [8.042, 10.459, 7.74], [7.034, 8.044, 7.617], [0.086, 0.824, 7.677], [4.993, 6.322, 7.319], [9.786, 8.22, 6.112], [7.77, 4.099, 6.734], [8.298, 8.733, 9.892], [9.235, 4.966, 8.953], [5.026, 0.155, 9.568], [6.305, 4.276, 6.075], [5.329, 0.082, 6.356], [9.217, 3.016, 11.416], [7.97, 1.132, 6.629], [10.423, 5.112, 7.861], [1.986, 8.44, 11.45], [0.143, 6.907, 16.291], [9.647, 3.497, 20.045], [5.738, 7.078, 23.719], [7.766, 4.939, 14.804], [5.156, 5.72, 14.913], [6.997, 3.458, 19.72], [4.71, 0.16, 20.209], [1.072, 9.716, 16.93], [8.501, 1.827, 21.956], [1.781, 8.824, 23.345], [4.367, 0.075, 22.246], [3.272, 8.917, 18.853], [9.615, 3.577, 22.246], [6.073, 5.414, 19.604], [5.779, 5.321, 21.763], [4.316, 2.776, 14.891], [1.842, 6.06, 18.363], [9.819, 7.024, 20.023], [8.18, 7.073, 23.771], [2.928, 0.074, 23.77], [3.252, 5.325, 21.957], [4.51, 3.875, 20.076], [0.488, 7.076, 23.717], [1.588, 3.512, 19.797], [5.738, 3.574, 23.72], [0.531, 8.823, 21.76], [2.929, 3.574, 23.773], [1.78, 5.324, 23.345], [8.18, 0.074, 23.769], [7.033, 8.823, 23.346], [5.683, 8.527, 17.619], [1.781, 1.822, 23.345], [10.241, 4.612, 17.81], [0.529, 5.325, 21.759], [9.8, 0.011, 20.134], [8.678, 8.759, 19.572], [4.532, 6.965, 20.026], [3.252, 1.826, 21.956], [8.503, 8.824, 21.956], [8.5, 5.326, 21.955], [6.684, 5.778, 16.347], [7.326, 1.643, 17.9], [7.089, 7.434, 19.729], [2.144, 1.115, 18.748], [8.18, 3.576, 23.773], [5.779, 1.816, 21.763], [3.492, 7.123, 18.003], [0.528, 1.816, 21.761], [3.24, 2.918, 18.872], [7.134, 10.124, 19.698], [7.032, 1.823, 23.347], [5.447, 8.843, 19.623], [8.645, 0.828, 16.472], [0.453, 5.276, 19.594], [0.394, 1.675, 19.608], [8.478, 3.437, 18.273], [4.366, 3.576, 22.249], [6.242, 1.486, 19.708], [2.929, 7.074, 23.77], [5.78, 8.822, 21.763], [5.276, 8.508, 14.468], [9.617, 0.075, 22.244], [7.032, 5.324, 23.347], [3.252, 8.824, 21.956], [0.488, 3.576, 23.715], [4.367, 7.076, 22.246], [5.739, 0.076, 23.719], [0.488, 0.075, 23.717], [9.867, 1.734, 17.906], [5.48, 1.812, 16.37], [7.598, 5.284, 18.092], [9.617, 7.075, 22.244], [8.912, 9.323, 17.615], [0.074, 4.327, 15.067], [3.416, 8.29, 16.358], [5.815, 3.81, 16.578], [2.924, 1.889, 12.026], [4.037, 0.287, 16.28], [0.907, 5.319, 16.417], [4.844, 1.772, 18.274], [3.246, 7.362, 14.079], [8.228, 1.753, 11.147], [2.972, 3.68, 17.136], [9.418, 8.248, 16.159], [2.572, 5.587, 15.572], [5.226, 9.299, 16.005], [6.69, 0.285, 15.831], [5.059, 5.852, 17.787], [6.446, 5.373, 12.844], [0.04, 10.17, 12.67], [4.102, 4.298, 15.754], [7.909, 7.368, 15.977], [9.21, 1.524, 14.319], [2.597, 10.086, 17.501], [9.032, 3.608, 14.559]]}, "structure_after_r2SCAN": {"cell_angstrom": [10.5, 10.5, 29.0], "elements": "O O O O Si O O Si O O O Si O O Si O O Si O O O O O O O O O O Si O Si O Si O O Si O Si O O O O Si O Si O O Si O O Si Si Si O O Si O O O O O Si Si O Si Si O Si Si Si O O O O O O O O O O O Hf Hf O Hf Hf O O O O O O O O O O O O O Hf O Hf O Hf O O O Hf O O O O Hf O O O O O Hf O Hf O Hf Hf Hf Hf Hf Hf Hf Hf O O O Hf Hf O O Hf O O O Hf O Hf O O O O O O Ti O Pr O O Ti O Ti O O Pr O Ti O O Ti Ti", "tags": "10111101010011110011001101001001100010001001010101010111000000010100100111211111222121211122212122222212121112221111221211211111212212222222111211111111111111111111111", "positions_angstrom": [[1.305, 1.932, 9.843], [8.316, 8.392, 5.406], [4.808, 3.666, 11.598], [9.869, 7.81, 11.8], [1.661, 2.643, 11.254], [8.48, 3.9, 12.494], [6.318, 6.711, 5.227], [4.47, 2.07, 11.58], [1.421, 1.264, 5.481], [4.008, 5.987, 12.126], [6.534, 1.057, 5.906], [5.37, 5.598, 5.919], [3.95, 9.555, 10.152], [4.259, 5.167, 9.594], [9.311, 0.143, 13.344], [0.194, 2.699, 11.94], [9.181, 1.003, 5.547], [1.27, 0.757, 8.778], [5.741, 1.373, 12.328], [7.9, 10.258, 12.604], [0.269, 9.429, 5.682], [5.67, 9.144, 5.714], [1.01, 8.232, 13.851], [3.044, 7.429, 9.037], [2.613, 5.385, 7.522], [7.37, 6.906, 11.63], [7.86, 4.992, 8.083], [8.038, 2.604, 7.264], [3.73, 4.825, 11.084], [3.978, 0.631, 5.682], [2.709, 4.539, 6.138], [9.256, 6.25, 9.893], [2.576, 8.722, 9.94], [3.137, 3.019, 6.435], [5.168, 0.045, 7.979], [8.206, 8.943, 8.306], [1.417, 9.735, 9.378], [0.126, 0.5, 6.065], [1.202, 4.577, 5.546], [2.591, 0.856, 7.851], [2.246, 4.155, 11.034], [9.595, 8.329, 7.727], [6.825, 8.054, 5.988], [8.413, 2.901, 15.853], [2.78, 1.459, 6.35], [4.498, 1.614, 10.018], [8.992, 4.563, 5.744], [8.64, 7.417, 10.83], [10.44, 6.802, 5.753], [6.417, 10.426, 10.31], [10.389, 5.257, 6.226], [0.593, 8.664, 12.369], [3.793, 6.082, 8.363], [9.374, 9.803, 14.738], [9.381, 3.672, 9.896], [7.061, 0.678, 11.588], [3.939, 5.173, 5.25], [8.042, 10.459, 7.74], [7.034, 8.044, 7.617], [0.086, 0.824, 7.677], [4.993, 6.322, 7.319], [9.786, 8.22, 6.112], [7.77, 4.099, 6.734], [8.302, 8.713, 9.884], [9.235, 4.966, 8.953], [4.993, 0.132, 9.562], [6.305, 4.276, 6.075], [5.329, 0.082, 6.356], [9.184, 2.999, 11.348], [7.97, 1.132, 6.629], [10.423, 5.112, 7.861], [1.974, 8.365, 11.444], [0.462, 6.855, 16.147], [9.616, 3.447, 19.68], [5.71, 7.022, 23.334], [7.901, 5.107, 14.692], [5.354, 5.942, 14.772], [6.96, 3.429, 19.361], [4.71, 0.083, 19.812], [1.075, 9.569, 16.564], [8.472, 1.77, 21.571], [1.752, 8.767, 22.96], [4.338, 0.018, 21.861], [3.37, 8.888, 18.368], [9.586, 3.52, 21.861], [6.029, 5.34, 19.256], [5.75, 5.265, 21.378], [4.575, 3.054, 14.636], [1.929, 6.005, 18.215], [9.809, 6.989, 19.642], [8.152, 7.016, 23.386], [2.9, 0.018, 23.384], [3.223, 5.269, 21.572], [4.456, 3.816, 19.7], [0.459, 7.02, 23.332], [1.565, 3.427, 19.43], [5.71, 3.518, 23.336], [0.502, 8.766, 21.375], [2.9, 3.518, 23.388], [1.752, 5.268, 22.96], [8.151, 0.017, 23.384], [7.004, 8.767, 22.961], [5.78, 8.225, 17.035], [1.752, 1.766, 22.96], [10.285, 4.582, 17.469], [0.5, 5.269, 21.374], [9.777, -0.017, 19.764], [8.713, 8.746, 19.167], [4.524, 6.924, 19.629], [3.223, 1.769, 21.572], [8.474, 8.767, 21.571], [8.472, 5.269, 21.57], [6.912, 6.213, 16.183], [7.342, 1.615, 17.582], [7.076, 7.416, 19.318], [2.133, 1.076, 18.31], [8.151, 3.52, 23.388], [5.75, 1.76, 21.378], [3.475, 7.042, 17.474], [0.5, 1.759, 21.376], [3.194, 2.899, 18.451], [7.111, 10.055, 19.239], [7.003, 1.766, 22.962], [5.465, 8.75, 19.205], [8.689, 0.78, 16.182], [0.44, 5.251, 19.272], [0.394, 1.641, 19.232], [8.437, 3.448, 17.928], [4.337, 3.519, 21.864], [6.218, 1.43, 19.341], [2.9, 7.018, 23.386], [5.751, 8.766, 21.378], [5.178, 8.732, 13.986], [9.588, 0.019, 21.859], [7.003, 5.268, 22.962], [3.223, 8.768, 21.571], [0.46, 3.52, 23.33], [4.338, 7.02, 21.861], [5.71, 0.019, 23.334], [0.459, 0.018, 23.332], [9.88, 1.754, 17.545], [5.596, 1.878, 16.052], [7.654, 5.348, 17.825], [9.588, 7.019, 21.859], [9.101, 9.398, 17.281], [0.263, 4.353, 14.812], [3.442, 8.486, 15.943], [5.981, 3.839, 16.466], [2.898, 1.876, 12.031], [4.095, 0.383, 15.946], [1.115, 5.206, 16.24], [4.846, 1.8, 17.913], [3.24, 7.449, 13.846], [8.173, 1.758, 11.074], [2.872, 3.748, 16.742], [9.966, 8.359, 15.851], [2.896, 5.934, 15.677], [5.243, 9.361, 15.589], [6.728, 0.283, 15.505], [5.013, 5.745, 17.442], [6.44, 5.303, 12.797], [0.076, 10.241, 12.39], [4.401, 4.496, 15.706], [8.376, 7.473, 15.764], [9.251, 1.609, 14.031], [2.658, 10.043, 17.086], [9.11, 3.737, 14.397]]}, "notes_on_the_results": {"known_limit": "Where our DFT code holds a lanthanide's 4f shell in the core, it uses pslibrary's PAW files with an added f projector. That projector was set by agreement with VASP, so a repeat in VASP isn't wholly independent. "}, "run_times": ["melt and quench of 2 cells with the learned potential PET-MAD, 64 runs (167 atoms): 2,218 to 6,392 s each on 4 vCPUs (AMD EPYC, Intel Xeon).", "r²SCAN relaxation in our DFT code, 128 runs (167 atoms): 130 to 1,013 s each on 16 vCPUs (AMD EPYC, Intel Xeon).", "HSE06 single point in our DFT code, 4 runs (167 atoms): 500 to 757 s each on 16 vCPUs (AMD EPYC)."]}